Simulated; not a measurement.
{"formula": "ZnO", "space_group": "P6_3mc", "property": "a dopant's or impurity's charge states, levels and formation energy", "of": {"defect": "N on O's site"}, "series": ["Guests on O's site in ZnO (P6_3mc)", "N on O's site in different crystals"], "results": {"r²SCAN": {"method": {"name": "r²SCAN supercell at one k-point, searched from several starting structures in PBEsol, with more supplied afterwards, corrected for its size, and set against HSE06's band edges, with the energies of the states that are stable or nearly so from a larger supercell of 140 atoms", "program": "VASP 6.6.1 for the supercells and the alignment of the band edges, and our DFT code for the host's permittivities, gap in HSE06 and competing phases, with our own scripts for the search, the relaxations and the size correction", "known_error": "As it's run here, 23 levels of single acceptors were 0.20 eV from measured ones on average, or 48% of their mean depth, and mostly too deep. It gave no value for 1 more, which may be the harder ones. The tests of the method as it's run here weren't blind: the calculation, and our rules for which values count, were refined after results on those cases had been seen, though nothing was fitted to them. With earlier builds and no larger supercell, a blind test missed our pass mark on 15 acceptors, whose depths were 0.20 eV from measured ones on average (75% of the mean depth), and mostly too large. Formation energies were checked only for 8 interstitial 3d metals in Si, and were 0.43 eV (16%) from measured ones on average, and mostly too low.", "formation_energies": "They are VASP's, all raised by 0.05 eV, which is our DFT code's difference from it on single points at a charge of 0, each with its own elements. That is because VASP's PAW files here are lighter."}, "values": {"host_band_gap_in_HSE06_eV": 2.54, "stable_charges": [1, 0, -1], "transition_levels": [{"charges": "+1/0", "above_valence_band_eV": 0.81, "below_conduction_band_eV": 1.73}, {"charges": "0/-1", "above_valence_band_eV": 1.57, "below_conduction_band_eV": 0.98}], "formation_energy_with_fermi_level_at_valence_band_top_eV": {"+3": 1.78, "+2": 2.42, "+1": 1.69, "0": 2.5, "-1": 4.07}, "formation_energy_with_fermi_level_in_mid_gap_eV": 2.5, "growth_for_these_energies": {"favours_the_defect": "most", "chemical_potentials_from_elements_at_0_K_eV": {"N": -1.03, "O": -3.28}, "in_equilibrium_with": ["N₂ gas at 1000 K and 1 bar", "elemental Zn"]}, "unpaired_electrons": {"+1": 2, "0": 1, "-1": 0}, "capture_of_a_carrier": {"charge_before": -1, "captures": "hole", "zero_phonon_line_eV": 1.57, "relaxation_energy_eV": 0.41, "mean_phonon_energy_meV": null, "huang_rhys_factor": null, "classical_barrier_to_nonradiative_capture_eV": 0.81, "emission_peak_if_radiative_eV": 1.15, "emission_width_at_300_K_eV": null}, "further_charges_may_be_stable": true}, "bader_charges": {"method": "Bader's partition of r²SCAN's density in our DFT code, on VASP's structures and spins, in units of e. They are usually much smaller than formal charges.", "by_the_cell's_charge": {"+1": {"guest": -1.19, "atom_that_it_replaces": -1.29, "nearest_neighbours": [{"element": "Zn", "count": 4, "mean_charge": 1.29, "in_the_perfect_crystal": 1.29}]}, "0": {"guest": -1.3, "atom_that_it_replaces": -1.29, "nearest_neighbours": [{"element": "Zn", "count": 4, "mean_charge": 1.26, "in_the_perfect_crystal": 1.29}]}, "−1": {"guest": -1.54, "atom_that_it_replaces": -1.29, "nearest_neighbours": [{"element": "Zn", "count": 4, "mean_charge": 1.21, "in_the_perfect_crystal": 1.29}]}}}, "second_code": {"method": "Our DFT code repeated the stable states in r²SCAN as single points on VASP's structures and spins, with its own PAW files and its own energies of the elements. It then searched each for a lower electronic state, with the spin free and the atoms held. The structures, the band edges, any change in a larger supercell and any hydrogen-like estimate are taken from the first calculation, so those aren't checked.", "levels_above_valence_band": {"(+1/0)": {"VASP_eV": 0.81, "dft_eV": 0.83, "difference_as_percent_of_the_gap": 0.6}, "(0/−1)": {"VASP_eV": 1.57, "dft_eV": 1.57, "difference_as_percent_of_the_gap": 0.0}}, "formation_energy_from_the_elements_in_mid_gap": {"VASP_eV": 4.71, "dft_eV": 4.76, "difference_as_percent": 1.0}, "search_by_charge": {"+1": "It found no state more than 0.05 eV lower.", "0": "It found no state more than 0.05 eV lower.", "−1": "It found no state more than 0.05 eV lower."}}, "g0w0": {"method": "Our DFT code ran G₀W₀ from r²SCAN, without spin–orbit coupling, on the host's own cell, with a k-mesh of 5×5×3, and on the defect's closed shells, with the supercell's 72 sites and one k-point. A closed shell's quasiparticle gives the level with the atoms held, and our own code corrects that for the cell's size, taking its charge as a point. VASP's energy of the relaxation that follows is added where an electron leaves, and subtracted where one arrives. A level that takes several electrons at once is the mean of its steps. These levels weren't converged in the cell's size or checked against measurements, and a d or f level can depend strongly on the functional from which G₀W₀ starts.", "host's_gap_eV": 3.06, "levels": {"(0/−1)": {"r²SCAN's_level_as_percent_of_HSE06's_gap": 62, "G₀W₀'s_level_above_its_valence_band_eV": 1.58, "as_percent_of_its_gap": 52, "steps": [{"from_charge": -1, "to_charge": 0, "G₀W₀'s_level_with_the_atoms_held_eV": 1.26, "r²SCAN's_relaxation_energy_eV": 0.41, "change_in_a_larger_supercell_eV": -0.09}]}}}}, "HSE06": {"method": {"name": "HSE06 supercell at one k-point, with the atoms relaxed from where r²SCAN left them after a search in PBEsol, and also from where the other hybrid did, and from the structures that were supplied afterwards, and corrected for its size, with r²SCAN's changes of energy in a larger supercell of 140 atoms", "program": "Our DFT code, after the semilocal runs in VASP 6.6.1, with our own scripts for the search, the relaxations and the size correction", "known_error": "As it's run here, 22 levels of single acceptors were 0.12 eV from measured ones on average, or 29% of their mean depth. It gave no value for 2 more, which may be the harder ones. The tests of the method as it's run here weren't blind: the calculation, and our rules for which values count, were refined after results on those cases had been seen, though nothing was fitted to them."}, "values": {"host_band_gap_eV": 2.54, "stable_charges": [3, 0, -1], "further_charges_may_be_stable": true, "transition_levels": [{"charges": "+3/0", "above_valence_band_eV": 0.44, "below_conduction_band_eV": 2.1}, {"charges": "0/-1", "above_valence_band_eV": 1.37, "below_conduction_band_eV": 1.18}], "capture_of_a_carrier": {"charge_before": -1, "captures": "hole", "zero_phonon_line_eV": 1.37, "relaxation_energy_eV": 0.63, "mean_phonon_energy_meV": 53, "huang_rhys_factor": 11.9, "classical_barrier_to_nonradiative_capture_eV": 0.22, "emission_peak_if_radiative_eV": 0.74, "emission_width_at_300_K_eV": 0.49}}}, "DD-RSH-CAM": {"method": {"name": "DD-RSH-CAM supercell at one k-point, with the atoms relaxed from where r²SCAN left them after a search in PBEsol, and also from where the other hybrid did, and from the structures that were supplied afterwards, and corrected for its size, with r²SCAN's changes of energy in a larger supercell of 140 atoms", "program": "Our DFT code, after the semilocal runs in VASP 6.6.1, with our own scripts for the search, the relaxations and the size correction", "known_error": "As it's run here, 20 levels of single acceptors were 0.53 eV from measured ones on average, or 122% of their mean depth, and mostly too deep. We count that as a miss. It gave no value for 4 more, which may be the harder ones. The tests of the method as it's run here weren't blind: the calculation, and our rules for which values count, were refined after results on those cases had been seen, though nothing was fitted to them."}, "values": {"host_band_gap_eV": 3.94, "stable_charges": [3, 0, -1], "further_charges_may_be_stable": true, "transition_levels": [{"charges": "+3/0", "above_valence_band_eV": 1.57, "below_conduction_band_eV": 2.37}, {"charges": "0/-1", "above_valence_band_eV": 2.52, "below_conduction_band_eV": 1.42}]}}}, "formation_energy_from_the_elements_in_mid_gap": {"about": "The guest comes from its element at 0 K, and any atom that it replaces returns to its own, so no compound limits their chemical potentials. The Fermi level is in the middle of HSE06's gap, and each method has its own lowest charge there. The elements have r²SCAN's structures and magnetic orders in each method, but for weak moments and moves worth under 0.05 eV, and any change that r²SCAN found in a larger supercell is added in each. Unless it's noted otherwise, the r²SCAN and rev-vdW-DF2 values are VASP's, shifted by our DFT code's difference from it on single points in r²SCAN. The HSE06 value comes from the same code and supercells as its levels, with no dispersion forces. The rev-vdW-DF2 value comes from single points in VASP on r²SCAN's structures and spins, at each charge within 0.5 eV of the lowest in r²SCAN. HSE06's and rev-vdW-DF2's formation energies haven't been checked against measurements.", "r²SCAN": {"program": "VASP, shifted towards our DFT code", "charge": 0, "energy_eV": 4.76}, "HSE06": {"program": "our DFT code", "charge": 0, "energy_eV": 5.08, "by_charge_with_fermi_level_at_valence_band_top_eV": {"+3": 3.75, "0": 5.08, "−1": 6.45}}, "rev-vdW-DF2": {"program": "VASP, shifted towards our DFT code", "charge": 0, "energy_eV": 4.65}, "agreement": {"on_the_sign": "they agree", "spread_eV": 0.43, "spread_as_percent_of_the_mean_size": 9}}, "explaining_quantities": {"about": "These are for the first supercell, and the charges that came out stable, except those whose energy is only an estimate. Each functional relaxes from the last one's structure, and stops once it's predicted to gain under 8 meV more (16 in r²SCAN, after its first step), so distances may be a few hundredths of an Å off its own minimum, or still the last one's. One k-point can split bonds that should be equal, by as much as 6% for a soft centre in a narrow gap, and so a splitting of that size doesn't show a real distortion. A guest's move off its site may be false too. Orbitals are Kohn–Sham ones at the supercell's one k-point, which misses the band edges, and count from that functional's own valence-band top with no correction for the cell's charge, so they aren't transition levels. The nearest atoms needn't all be bonded.", "host_band_edges_on_r²SCAN's_structure_with_the_mean_potentials_aligned": {"r²SCAN": {"valence_band_top_eV": 0.0, "conduction_band_bottom_eV": 1.23}, "HSE06": {"valence_band_top_eV": -0.91, "conduction_band_bottom_eV": 1.63}}, "host_static_permittivity_in_r²SCAN_principal_values": [8.8, 8.8, 9.7], "r²SCAN": {"moments_and_shares": "within VASP's atomic spheres", "nearest_atoms_of_the_replaced_atom_Å": {"Zn": [1.97, 1.97, 1.97, 1.98]}, "by_charge": {"+1": {"nearest_atoms_Å": {"Zn": [1.95, 1.97, 1.97, 1.98]}, "guest_off_its_site_Å": 0.02, "largest_move_of_a_host_atom_Å": 0.05, "the_cell's_moment_μB": 2, "moment_on_the_guest_μB": 0.54, "highest_filled_orbital": {"eV": -0.14, "percent_on_the_guest": 1}, "lowest_empty_orbital": {"eV": 0.09, "percent_on_the_guest": 22}}, "0": {"nearest_atoms_Å": {"Zn": [1.94, 1.94, 1.95, 1.98]}, "guest_off_its_site_Å": 0.01, "largest_move_of_a_host_atom_Å": 0.06, "the_cell's_moment_μB": 1, "moment_on_the_guest_μB": 0.38, "highest_filled_orbital": {"eV": 0.04, "percent_on_the_guest": 18}, "lowest_empty_orbital": {"eV": 0.61, "percent_on_the_guest": 32}}, "-1": {"no_atom_moved_in_this_functional": true, "nearest_atoms_Å": {"Zn": [1.9, 1.9, 1.9, 1.91]}, "guest_off_its_site_Å": 0.01, "largest_move_of_a_host_atom_Å": 0.08, "the_cell's_moment_μB": 0, "highest_filled_orbital": {"eV": 0.62, "percent_on_the_guest": 28}, "lowest_empty_orbital": {"eV": 2.27, "percent_on_the_guest": 3}}}}, "HSE06": {"moments_and_shares": "Hirshfeld's and Voronoi's, in our DFT code", "nearest_atoms_of_the_replaced_atom_Å": {"Zn": [1.97, 1.97, 1.97, 1.98]}, "by_charge": {"+3": {"nearest_atoms_Å": {"O": [1.24], "Zn": [2.07, 2.34, 2.34]}, "guest_off_its_site_Å": 1.08, "largest_move_of_a_host_atom_Å": 0.97, "the_cell's_moment_μB": 2, "moment_on_the_guest_μB": 0.96, "highest_filled_orbital": {"eV": -0.16, "percent_on_the_guest": 6}, "lowest_empty_orbital": {"eV": 2.65, "percent_on_the_guest": 39}}, "0": {"nearest_atoms_Å": {"Zn": [1.96, 1.96, 1.98, 2.02]}, "guest_off_its_site_Å": 0.03, "largest_move_of_a_host_atom_Å": 0.08, "the_cell's_moment_μB": 1, "moment_on_the_guest_μB": 0.6, "highest_filled_orbital": {"eV": 0.11, "percent_on_the_guest": 31}, "lowest_empty_orbital": {"eV": 1.93, "percent_on_the_guest": 52}}, "-1": {"nearest_atoms_Å": {"Zn": [1.91, 1.91, 1.91, 1.92]}, "guest_off_its_site_Å": 0.0, "largest_move_of_a_host_atom_Å": 0.08, "the_cell's_moment_μB": 0, "highest_filled_orbital": {"eV": 0.77, "percent_on_the_guest": 41}, "lowest_empty_orbital": {"eV": 3.54, "percent_on_the_guest": 2}}}}, "DD-RSH-CAM": {"moments_and_shares": "Hirshfeld's and Voronoi's, in our DFT code", "nearest_atoms_of_the_replaced_atom_Å": {"Zn": [1.97, 1.97, 1.97, 1.98]}, "by_charge": {"+3": {"nearest_atoms_Å": {"O": [1.23], "Zn": [2.09, 2.36, 2.37]}, "guest_off_its_site_Å": 1.08, "largest_move_of_a_host_atom_Å": 0.98, "the_cell's_moment_μB": 2, "moment_on_the_guest_μB": 1.03, "highest_filled_orbital": {"eV": -0.18, "percent_on_the_guest": 6}, "lowest_empty_orbital": {"eV": 4.44, "percent_on_the_guest": 32}}, "0": {"nearest_atoms_Å": {"Zn": [1.99, 1.99, 2.01, 2.08]}, "guest_off_its_site_Å": 0.06, "largest_move_of_a_host_atom_Å": 0.09, "the_cell's_moment_μB": 1, "moment_on_the_guest_μB": 0.69, "highest_filled_orbital": {"eV": 0.36, "percent_on_the_guest": 46}, "lowest_empty_orbital": {"eV": 3.79, "percent_on_the_guest": 56}}, "-1": {"nearest_atoms_Å": {"Zn": [1.92, 1.92, 1.93, 1.93]}, "guest_off_its_site_Å": 0.0, "largest_move_of_a_host_atom_Å": 0.07, "the_cell's_moment_μB": 0, "highest_filled_orbital": {"eV": 1.16, "percent_on_the_guest": 50}, "lowest_empty_orbital": {"eV": 4.95, "percent_on_the_guest": 2}}}}}, "structure": {"host": {"relaxed_in": "r²SCAN", "relaxed_by": "our DFT code", "cell": {"a": 3.235, "c": 5.212}, "sites": [["Zn", "2b", "1/3", "2/3", 0], ["O", "2b", "1/3", "2/3", 0.3796]], "starting_structure": "a measured one from the Crystallography Open Database"}, "defect_in_r²SCAN": {"supercell_vectors_Å": [[9.706, 0.0, 0.0], [4.853, 8.406, 0.0], [0.0, 0.0, 10.423]], "the_16_nearest_atoms_from_the_guest_by_charge_Å": {"+1": [["Zn", -0.03, 1.84, 0.64], ["Zn", 1.61, -0.96, 0.58], ["Zn", 0.03, -0.05, -1.97], ["Zn", -1.62, -0.93, 0.64], ["O", 0.01, 1.82, -2.59], ["O", 1.62, -0.94, 2.56], ["O", -1.61, -0.94, 2.6], ["O", -1.6, -0.94, -2.61], ["O", 1.6, 2.78, 0.0], ["O", 0.01, 1.88, 2.61], ["Zn", 0.02, 0.01, 3.23], ["O", -1.62, -2.8, 0.0], ["O", -3.23, -0.01, 0.0], ["O", 3.23, -0.02, -0.01], ["O", -1.62, 2.8, 0.0], ["O", 1.64, -0.95, -2.64]], "0": [["Zn", 0.03, 0.01, -1.94], ["Zn", -0.05, 1.84, 0.61], ["Zn", 1.57, -0.98, 0.62], ["Zn", -1.6, -0.94, 0.67], ["O", -1.59, -0.92, -2.61], ["O", 3.21, -0.03, 0.01], ["O", 0.0, 1.88, 2.6], ["O", 1.59, 2.79, 0.01], ["O", 1.63, -0.94, 2.6], ["O", -3.22, -0.01, 0.01], ["Zn", 0.01, 0.01, 3.22], ["O", -1.62, -2.8, 0.01], ["O", -1.62, -0.94, 2.64], ["O", 0.0, 1.88, -2.64], ["O", 1.63, -0.94, -2.64], ["O", -1.64, 2.83, -0.01]], "-1": [["Zn", 1.56, -0.89, 0.62], ["Zn", -1.56, -0.9, 0.61], ["Zn", 0.01, 1.8, 0.61], ["Zn", 0.02, 0.02, -1.91], ["Zn", 0.02, 0.01, 3.17], ["O", -1.62, -0.93, 2.63], ["O", -1.61, -0.92, -2.65], ["O", 0.02, 1.91, 2.62], ["O", 1.66, -0.93, 2.63], ["O", 1.64, -2.81, 0.01], ["O", 1.64, -0.92, -2.65], ["O", -1.61, 2.82, 0.01], ["O", -3.26, -0.01, 0.01], ["O", -1.64, -2.81, 0.01], ["O", 3.26, -0.01, 0.01], ["O", 0.02, 1.89, -2.66]]}}}, "notes": {"on all the methods": ["Charges from +3 to −1 were calculated, in a supercell of 72 atoms whose images lie 9.7 Å apart. There, at one mean-value k-point, away from Γ, VASP relaxed 26 defect structures with PBEsol, and then, with r²SCAN, the best at each charge that the defect held. A relaxation stops, often at its first step in the second functional, once it is predicted to gain under 4 meV more in the first or 8 meV in the second (16 after its first step), and that gain is counted. One that runs out of steps may have up to 50 meV left. The size correction (after Kumagai and Oba) uses a static permittivity of 8.8 to 9.7 by axis. Of the structures in PBEsol, 12 began from random distortions, at charges of +1, 0 and −1. Where PBEsol left other forms near the best there, the lowest few were relaxed in r²SCAN too. That stage found no clearly lower state that is counted. After all that, two more structures were supplied, since other runs of ours suggested a lower state or a further stable charge. At +3 and +2 there were two from a separate search of ours for the same defect, in r²SCAN and HSE06, whose moves of the atoms were copied from a wider supercell. Each was relaxed in r²SCAN in the first supercell and, if it was sound there, in the larger one, which decides. At +3 and +2 it gave the only state that the defect holds by itself in r²SCAN. This study's search in PBEsol hadn't reached +3 and +2. No such find was supplied at other charges, whose changes in the larger supercell stay as they were.", "Only the nearest neighbours are listed, so longer bonds may be left out.", "Every value leaves out spin–orbit coupling, which in r²SCAN narrows the host's gap by 0.02 eV (2%).", "The host was relaxed with its symmetry kept. On a coarser k-mesh that both codes took, VASP's gap with the supercell's PAW files differs from our DFT code's in HSE06 by −0.058 eV (−2.3%), and in DD-RSH-CAM by −0.083 eV (−2.1%). The conduction-band bottom is set by our DFT code's gap, so depths below it from VASP's cells would change by as much against VASP's own.", "DD-RSH-CAM's share of exact exchange comes from the electronic permittivity in r²SCAN, and wasn't made self-consistent. Fitted to the screening in the random-phase approximation on r²SCAN's bands, its inverse range is 1.40 Å⁻¹.", "The search can still miss a lower structure. In 91 settled defects of a random sample, twelve further random starting structures at each charge that they held lowered the least energy at some Fermi level by over 0.1 eV in 11, in r²SCAN's first supercell. The median of those falls was 0.4 eV (17% of the gap), and the largest 1.9 eV. Counting unstable charges too, 27 of 424 states fell by over 0.1 eV. This record's values include no such further random structures.", "To scale any error here, 0.1 eV is 3.9% of this crystal's gap in HSE06. The tests and other runs of ours that the methods' notes cite mostly used earlier builds of the programs."], "on r²SCAN": ["Aligned by the mean electrostatic potential, HSE06's valence-band top lies 0.92 eV below r²SCAN's, and its conduction-band bottom 0.40 eV above r²SCAN's, whose gap is 1.23 eV with the supercell's settings. Unless it is said below, a deep level stays put while those edges move, so its depth changes by that edge's shift.", "With r²SCAN, VASP also relaxed the states that are stable or nearly so in a larger supercell, of 140 atoms whose images lie 12.4 Å apart, and corrected them likewise. That changed their energies by +0.04 eV at +3, +0.14 eV at +2, +0.02 eV at +1, +0.05 eV at 0, +0.10 eV at 0 with the hole trapped and −0.04 eV at −1. The results include those changes, while the structures and the relaxation that follows a capture are the first cell's. Any other charge takes the change of the nearest one that was repeated without a trapped carrier. Counting from the valence-band top, the first cell alone gave (+1/0) at 0.79 eV; (0/−1) at 1.66 eV.", "At a charge of −1, it has 4 Zn at 1.90 Å, where O had 4 Zn at 1.97 Å. At a charge of 0, with one unpaired electron and 44% of the atoms' spin on one N, it has 4 Zn at 1.94 to 1.98 Å, where O had 4 Zn at 1.97 Å. At a charge of +1, with two unpaired electrons and 31% of the atoms' spin on one N, it has 4 Zn at 1.95 to 1.98 Å, where O had 4 Zn at 1.97 Å.", "At a charge of −1 the defect can capture a hole from the valence-band top, which frees 1.57 eV. The atoms then move, by 1.6 amu^½ Å in mass-weighted distance, and give 0.41 eV to phonons, so the emission peaks at 1.15 eV. Of that relaxation, 0.22 eV is the correction for the cell's size, mostly for the ions' polarisation beyond it. The motion and its forces are only those within the cell. The two states' parabolas cross 0.81 eV up, which is the classical barrier to capture without light. Any error in HSE06's gap passes into these energies. With the atoms held, the captured hole's level lies near its band as the supercell's own run has that, which needn't be at the edge from which these energies count. So it may be mixed with that band's states, which would weaken the forces, and the phonons' energy, the Huang–Rhys factor and any emission's width aren't settled. In our tests of an earlier version of this method in GaN, emission peaks were 0.15 to 0.9 eV too low, or 4 to 26% of its gap.", "N₂ and O₂ are taken as no richer than at 1000 K and 1 bar, and all else is at 0 K.", "At a charge of +3 and +2, where it isn't stable, the last carriers may be the band's own, which only so small a cell holds near the defect. The size correction reaches 1.7 eV in the first supercell, so the energy at a charge of +3 is less sure. The level (+1/0) lies inside r²SCAN's own valence band, and would leave the gap if it moved with that edge to HSE06's. HSE06 often makes so wide a gap too narrow, by a few tenths of an eV or, in the widest, by over 2 eV, so levels may lie further from one edge or both than is given, and one just inside the true gap may be missed. The edges' error also passes into the formation energies of charged states, and of those with a shallow or localised carrier.", "The search was cut short on the side of more positive charges, so one that isn't counted may be stable near the valence band.", "The chemical potentials rest on energies at 0 K in r²SCAN, by our DFT code, of the elements, the host and any competing phases, each relaxed within its symmetry and searched for lower magnetic states in small cells. Those phases were picked from lists of known and predicted crystals by earlier calculations and learned potentials' estimates, so one may have been missed. Unmeasured cells that seem to be only the host with a little of the guest weren't counted."], "on HSE06": ["Our DFT code then relaxed the perfect cell and seven of the defect's structures in HSE06, on the same lattice. The perfect cell's atoms moved by up to 0.01 Å, which gained 0.00 eV, and the defect's structures were given the same moves beforehand. The valence-band top and the gap of 2.54 eV are HSE06's by our DFT code for the crystal's own cell, whose atoms were relaxed likewise, but on a k-mesh and with its symmetry kept. That hardly changed the gap.", "At each structure's end our DFT code searched for a lower electronic state, with the net spin free. The atoms were held in that search, so it can miss a state that is lower only once they have moved. For the states that count it found none more than 0.03 eV lower.", "At a charge of +1 the defect was also relaxed from the structure and spin that it has in DD-RSH-CAM, which gave no clearly lower state that it holds tightly. Last, this hybrid relaxed the defect straight from each supplied structure. At +3 and +2 that gave the state that counts, whose gain on relaxing is from there.", "With r²SCAN, VASP also relaxed the states that are stable or nearly so in a larger supercell, of 140 atoms whose images lie 12.4 Å apart, and corrected them likewise. That changed their energies by +0.04 eV at +3, +0.14 eV at +2, +0.02 eV at +1, +0.05 eV at 0 and −0.04 eV at −1. HSE06 wasn't run in that cell, and its energies at those charges are given the same changes. Any other charge takes the change of the nearest one that was repeated without a trapped carrier. Where its own hole is spread and not trapped, that state takes the change of the one without it.", "As the Fermi level rises through the gap, the defect's charge goes from +3 to 0, then −1. (+3/0) lies 0.44 eV above the valence-band top and 2.10 eV below the conduction-band bottom. It takes more than one electron at once (negative U), and there the charge +2 lies 0.30 eV higher and +1 lies 0.06 eV higher. (0/−1) lies 1.37 eV above the valence-band top and 1.18 eV below the conduction-band bottom.", "Counting from the valence-band top, the study from r²SCAN's energies, in the same gap, has (+1/0) at 0.81 eV; (0/−1) at 1.57 eV.", "At a charge of −1, it has 4 Zn at 1.91 Å, where O had 4 Zn at 1.97 Å. At a charge of 0, with one unpaired electron and 59% of the atoms' spin on one N, it has 4 Zn at 1.96 to 2.02 Å, where O had 4 Zn at 1.97 Å. At a charge of +3, with two unpaired electrons and 81% of the atoms' spin on one N and one O, it has 1 O at 1.24 Å and 1 Zn at 2.07 Å, where O had 4 Zn at 1.97 Å (of which 3 Zn are now 2.34 to 3.46 Å away), and lies 1.1 Å off the site, and one Zn atom has moved 1.0 Å off its site.", "The defect's own relaxation in HSE06 gained 0.51 eV at +3, 0.44 eV at +2, 0.23 eV at +1, 0.03 eV at 0 and 0.01 eV at −1.", "At a charge of −1 the defect can capture a hole from the valence-band top, which frees 1.37 eV. The atoms then move, by 2.0 amu^½ Å in mass-weighted distance, and give 0.63 eV to phonons, so the emission peaks at 0.74 eV. Of that relaxation, 0.25 eV is the correction for the cell's size, mostly for the ions' polarisation beyond it. The motion and its forces are only those within the cell. By the forces that set off that motion, the phonons' mean energy is 53 meV, and so the Huang–Rhys factor is 12. That makes the band 0.43 eV wide at half its height in the cold, and 0.49 eV at 300 K. The two states' parabolas cross 0.22 eV up, which is the classical barrier to capture without light. Any error in HSE06's gap passes into these energies. Stiff modes rule the phonons' mean energy, so the Huang–Rhys factor is a lower bound. This hybrid's light, as it's calculated here, wasn't checked against measurement.", "The study stops at a charge of +3, though the defect may have more electrons to lose. So a level may be missing where the Fermi level is low.", "HSE06 often makes so wide a gap too narrow, by a few tenths of an eV or, in the widest, by over 2 eV, so levels may lie further from one edge or both than is given, and one just inside the true gap may be missed.", "The search can miss holes that are trapped on separate anions, and the hybrid was given a further start for them only where its notes say so, on one choice of atoms. So a state with several holes may lie lower than any here, by some tenths of an eV or more, which would move or add levels on the valence band's side."], "on DD-RSH-CAM": ["Our DFT code then relaxed the perfect cell and seven of the defect's structures in DD-RSH-CAM, on the same lattice. The perfect cell's atoms moved by up to 0.01 Å, which gained 0.01 eV, and the defect's structures were given the same moves beforehand. The valence-band top and the gap of 3.94 eV are DD-RSH-CAM's by our DFT code for the crystal's own cell, whose atoms were relaxed likewise, but on a k-mesh and with its symmetry kept. That hardly changed the gap. DD-RSH-CAM's share of exact exchange falls from 100% at short range to 23% at long range, which is the inverse of the crystal's electronic permittivity, and is half way between at 0.3 Å.", "At each structure's end our DFT code searched for a lower electronic state, with the net spin free. The atoms were held in that search, so it can miss a state that is lower only once they have moved. For the states that count it found none more than 0.03 eV lower.", "At a charge of +1 the defect was also relaxed from the structure and spin that it has in HSE06, which gave no clearly lower state that it holds tightly. Last, this hybrid relaxed the defect straight from each supplied structure. At +3 and +2 that gave the state that counts, whose gain on relaxing is from there.", "With r²SCAN, VASP also relaxed the states that are stable or nearly so in a larger supercell, of 140 atoms whose images lie 12.4 Å apart, and corrected them likewise. That changed their energies by +0.04 eV at +3, +0.14 eV at +2, +0.02 eV at +1, +0.05 eV at 0 and −0.04 eV at −1. DD-RSH-CAM wasn't run in that cell, and its energies at those charges are given the same changes. Any other charge takes the change of the nearest one that was repeated without a trapped carrier. Where its own hole is spread and not trapped, that state takes the change of the one without it.", "As the Fermi level rises through the gap, the defect's charge goes from +3 to 0, then −1. (+3/0) lies 1.57 eV above the valence-band top and 2.37 eV below the conduction-band bottom.", "Counting from the valence-band top, the study from r²SCAN's energies, in HSE06's gap of 2.5 eV, has (+1/0) at 0.81 eV; (0/−1) at 1.57 eV. That puts (+1/0) 1.73 eV and (0/−1) 0.98 eV below HSE06's conduction-band bottom.", "At a charge of −1, it has 4 Zn at 1.93 Å, where O had 4 Zn at 1.97 Å. At a charge of 0, with one unpaired electron and 67% of the atoms' spin on one N, it has 4 Zn at 1.99 to 2.08 Å, where O had 4 Zn at 1.97 Å. At a charge of +3, with two unpaired electrons and 85% of the atoms' spin on one N and one O, it has 1 O at 1.23 Å and 1 Zn at 2.09 Å, where O had 4 Zn at 1.97 Å (of which 3 Zn are now 2.36 to 3.50 Å away), and lies 1.1 Å off the site, and one Zn atom has moved 1.0 Å off its site.", "The defect's own relaxation in DD-RSH-CAM gained 0.54 eV at +3, 0.47 eV at +2, 0.77 eV at +1, 0.14 eV at 0 and 0.02 eV at −1.", "Of that relaxation, 0.27 eV is the correction for the cell's size, mostly for the ions' polarisation beyond it. The motion and its forces are only those within the cell. By the forces that set off that motion, the phonons' mean energy is 55 meV, and so the Huang–Rhys factor is 14. That makes the band 0.49 eV wide at half its height in the cold, and 0.55 eV at 300 K. The two states' parabolas cross 0.98 eV up, which is the classical barrier to capture without light. Any error in DD-RSH-CAM's gap passes into these energies. Stiff modes rule the phonons' mean energy, so the Huang–Rhys factor is a lower bound. This hybrid's light, as it's calculated here, wasn't checked against measurement.", "The study stops at a charge of +3, though the defect may have more electrons to lose. So a level may be missing where the Fermi level is low.", "In our tests on oxides of Zn, Cd or main-group metals, DD-RSH-CAM's gap was usually wider than the measured one, in nine of them by 0.7 eV on average. So this gap may be too wide, and levels may lie nearer one edge or both than is given.", "The search can miss holes that are trapped on separate anions, and the hybrid was given a further start for them only where its notes say so, on one choice of atoms. So a state with several holes may lie lower than any here, by some tenths of an eV or more, which would move or add levels on the valence band's side."]}, "run_times": ["HSE06 single point, with a search for lower states, in our DFT code (72 atoms): 211 s on 8 vCPUs (AMD EPYC).", "HSE06 relaxation, with a search for lower states, in our DFT code, 3 runs (72 atoms): 136 to 1,968 s each on 8 vCPUs (AMD EPYC, Intel Xeon).", "HSE06 band edges of the host in our DFT code (4 atoms): 7 s on 16 vCPUs (AMD EPYC).", "HSE06 relaxation of the host's own cell in our DFT code (4 atoms): 24 s on 8 vCPUs (Intel Xeon).", "HSE06 band edges of the host in our DFT code (4 atoms): 31 s on 8 vCPUs (Intel Xeon).", "HSE06 relaxation, with a search for lower states, in our DFT code, 4 runs (72 atoms): 20 to 36 s each on one H200.", "HSE06 relaxation, with a search for lower states, in our DFT code (72 atoms): 24 s on one H100.", "DD-RSH-CAM single point, with a search for lower states, in our DFT code (72 atoms): 329 s on 8 vCPUs (AMD EPYC).", "DD-RSH-CAM relaxation, with a search for lower states, in our DFT code, 3 runs (72 atoms): 205 to 1,513 s each on 8 vCPUs (AMD EPYC).", "DD-RSH-CAM band edges of the host in our DFT code (4 atoms): 9 s on 16 vCPUs (AMD EPYC).", "DD-RSH-CAM relaxation of the host's own cell in our DFT code (4 atoms): 46 s on 8 vCPUs (Intel Xeon).", "DD-RSH-CAM band edges of the host in our DFT code (4 atoms): 44 s on 8 vCPUs (Intel Xeon).", "DD-RSH-CAM relaxation, with a search for lower states, in our DFT code, 2 runs (72 atoms): 46 to 64 s each on one H200.", "DD-RSH-CAM relaxation, with a search for lower states, in our DFT code, 3 runs (72 atoms): 22 to 55 s each on one H100.", "HSE06 single point, with a search for lower states, in our DFT code (72 atoms): 21 s on one H200.", "DD-RSH-CAM single point, with a search for lower states, in our DFT code (72 atoms): 42 s on one H200.", "HSE06 single point of a reference in our DFT code, 2 runs (2 atoms): 6 to 10 s each on 8 vCPUs (AMD EPYC).", "r²SCAN single point, with a search for lower states, in our DFT code, 4 runs (72 atoms): 29 to 98 s each on 8 vCPUs (AMD EPYC).", "r²SCAN single point of a reference in our DFT code, 2 runs (2 atoms): 3 to 9 s each on 8 vCPUs (AMD EPYC).", "G₀W₀ of the host in our DFT code (4 atoms): 5 s on 32 vCPUs (AMD EPYC).", "G₀W₀ of a doped supercell in our DFT code (72 atoms): 118 s on 32 vCPUs (AMD EPYC)."]}